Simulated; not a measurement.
{"formula": "LiNbO3", "space_group": "R3c", "property": "a dopant's or impurity's charge states, levels and formation energy", "of": {"defect": "Sn on Li's site"}, "series": ["Guests on Li's site in LiNbO3 (R3c)", "Sn on Li's site in different crystals"], "results": {"r²SCAN": {"method": {"name": "r²SCAN supercell at one k-point, searched from several starting structures in PBEsol, corrected for its size, and set against HSE06's band edges, with the energies of the states that are stable or nearly so from a larger supercell of 190 atoms", "program": "VASP 6.6.1 for the supercells and the alignment of the band edges, and our DFT code for the host's permittivities, gap in HSE06 and competing phases, with our own scripts for the search, the relaxations and the size correction", "known_error": "As it's run here, against 16 measured levels of s and p elements on a site (12 in Si or Ge), this method was 0.09 eV off on average, or 7% of the gap (34% at worst), where guessing mid-gap is 31% off. That passed our mark. It gave no value for 2 more. The tests of the method as it's run here weren't blind: the calculation, and our rules for which values count, were refined after results on those cases had been seen, though nothing was fitted to them. Formation energies were checked only for 8 interstitial 3d metals in Si, and were 0.43 eV (16%) from measured ones on average, and mostly too low.", "formation_energies": "They are VASP's, all lowered by 0.18 eV, which is our DFT code's difference from it on single points at a charge of +3, each with its own elements. That is because VASP's PAW files here are lighter."}, "values": {"host_band_gap_in_HSE06_eV": 5.03, "stable_charges": [3, 1], "further_charges_may_be_stable": true, "transition_levels": [{"charges": "+3/+1", "above_valence_band_eV": 4.19, "below_conduction_band_eV": 0.84}], "formation_energy_with_fermi_level_at_valence_band_top_eV": {"+3": -9.82, "+1": -1.43}, "formation_energy_with_fermi_level_in_mid_gap_eV": -2.28, "growth_for_these_energies": {"favours_the_defect": "most", "chemical_potentials_from_elements_at_0_K_eV": {"Sn": 0.0, "Li": -2.35}, "in_equilibrium_with": ["elemental Sn", "solid SnNb₂O₆ from the Materials Project"]}}, "bader_charges": {"method": "Bader's partition of r²SCAN's density in our DFT code, on VASP's structures and spins, in units of e. They are usually much smaller than formal charges.", "by_the_cell's_charge": {"+3": {"guest": 2.58, "atom_that_it_replaces": 0.91, "nearest_neighbours": [{"element": "O", "count": 6, "mean_charge": -1.29, "in_the_perfect_crystal": -1.26}]}, "+1": {"guest": 1.58, "atom_that_it_replaces": 0.91, "nearest_neighbours": [{"element": "O", "count": 6, "mean_charge": -1.26, "in_the_perfect_crystal": -1.26}]}}}, "second_code": {"method": "Our DFT code repeated the stable states in r²SCAN as single points on VASP's structures and spins, with its own PAW files and its own energies of the elements. It then searched each for a lower electronic state, with the spin free and the atoms held. The structures, the band edges, any change in a larger supercell and any hydrogen-like estimate are taken from the first calculation, so those aren't checked.", "levels_above_valence_band": {"(+3/+1)": {"VASP_eV": 4.19, "dft_eV": 4.18, "difference_as_percent_of_the_gap": -0.2}}, "formation_energy_from_the_elements_in_mid_gap": {"dft_eV": 0.07, "difference_as_percent": -72.0}, "search_by_charge": {"+3": "It found no state more than 0.05 eV lower.", "+1": "It found no state more than 0.05 eV lower."}}}, "HSE06": {"method": {"name": "HSE06 supercell at one k-point, with the atoms relaxed from where r²SCAN left them after a search in PBEsol, and corrected for its size, with r²SCAN's changes of energy in a larger supercell of 190 atoms", "program": "Our DFT code, after the semilocal runs in VASP 6.6.1, with our own scripts for the search, the relaxations and the size correction", "known_error": "As it's run here, against 18 measured levels of s and p elements on a site (13 in Si or Ge), this method was 0.08 eV off on average, or 9% of the gap (36% at worst), and mostly too high, where guessing mid-gap is 32% off. That passed our mark. The tests of the method as it's run here weren't blind: the calculation, and our rules for which values count, were refined after results on those cases had been seen, though nothing was fitted to them."}, "values": {"host_band_gap_eV": 5.13, "stable_charges": null, "transition_levels": [{"charges": "+3/+1", "above_valence_band_eV": 4.18, "below_conduction_band_eV": 0.95}, {"charges": "+1/0", "above_valence_band_eV": null, "below_conduction_band_eV": null}]}}, "DD-RSH-CAM": {"method": {"name": "DD-RSH-CAM supercell at one k-point, with the atoms relaxed from where r²SCAN left them after a search in PBEsol, and corrected for its size, with r²SCAN's changes of energy in a larger supercell of 190 atoms", "program": "Our DFT code, after the semilocal runs in VASP 6.6.1, with our own scripts for the search, the relaxations and the size correction", "known_error": "As it's run here, against 16 measured levels of s and p elements on a site (13 in Si or Ge), this method was 0.10 eV off on average, or 10% of the gap (42% at worst), and mostly too high, where guessing mid-gap is 31% off. That passed our mark. It gave no value for 2 more. The tests of the method as it's run here weren't blind: the calculation, and our rules for which values count, were refined after results on those cases had been seen, though nothing was fitted to them."}, "values": {"host_band_gap_eV": 6.19, "stable_charges": null, "transition_levels": [{"charges": "+3/+2", "above_valence_band_eV": 4.92, "below_conduction_band_eV": 1.27}, {"charges": "+2/+1", "above_valence_band_eV": 5.05, "below_conduction_band_eV": 1.14}, {"charges": "+1/0", "above_valence_band_eV": null, "below_conduction_band_eV": null}], "capture_of_a_carrier": {"charge_before": 2, "captures": "hole", "zero_phonon_line_eV": 4.92, "relaxation_energy_eV": 0.79, "mean_phonon_energy_meV": 97, "huang_rhys_factor": 8.1, "classical_barrier_to_nonradiative_capture_eV": 5.43, "emission_peak_if_radiative_eV": 4.13, "emission_width_at_300_K_eV": 0.66}}}}, "formation_energy_from_the_elements_in_mid_gap": {"about": "The guest comes from its element at 0 K, and any atom that it replaces returns to its own, so no compound limits their chemical potentials. The Fermi level is in the middle of HSE06's gap, and each method has its own lowest charge there. The elements have r²SCAN's structures and magnetic orders in each method, but for weak moments and moves worth under 0.05 eV, and any change that r²SCAN found in a larger supercell is added in each. Unless it's noted otherwise, the r²SCAN and rev-vdW-DF2 values are VASP's, shifted by our DFT code's difference from it on single points in r²SCAN. The HSE06 value comes from the same code and supercells as its levels, with no dispersion forces. The rev-vdW-DF2 value comes from single points in VASP on r²SCAN's structures and spins, at each charge within 0.5 eV of the lowest in r²SCAN. HSE06's and rev-vdW-DF2's formation energies haven't been checked against measurements.", "r²SCAN": {"program": "VASP, shifted towards our DFT code", "charge": 3, "energy_eV": 0.07}, "HSE06": {"program": "our DFT code", "charge": 3, "energy_eV": 0.19, "by_charge_with_fermi_level_at_valence_band_top_eV": {"+3": -7.51, "+1": 0.85}}, "rev-vdW-DF2": {"program": "VASP, shifted towards our DFT code", "charge": 3, "energy_eV": 0.46}, "agreement": {"on_the_sign": "too near zero to tell", "spread_eV": 0.39, "spread_as_percent_of_the_mean_size": 162}}, "explaining_quantities": {"about": "These are for the first supercell, and the charges that came out stable, except those whose energy is only an estimate. Each functional relaxes from the last one's structure, and stops once it's predicted to gain under 8 meV more (16 in r²SCAN, after its first step), so distances may be a few hundredths of an Å off its own minimum, or still the last one's. One k-point can split bonds that should be equal, by as much as 6% for a soft centre in a narrow gap, and so a splitting of that size doesn't show a real distortion. A guest's move off its site may be false too. Orbitals are Kohn–Sham ones at the supercell's one k-point, which misses the band edges, and count from that functional's own valence-band top with no correction for the cell's charge, so they aren't transition levels. The nearest atoms needn't all be bonded.", "host_band_edges_on_r²SCAN's_structure_with_the_mean_potentials_aligned": {"r²SCAN": {"valence_band_top_eV": 0.0, "conduction_band_bottom_eV": 3.94}, "HSE06": {"valence_band_top_eV": -0.71, "conduction_band_bottom_eV": 4.32}}, "host_static_permittivity_in_r²SCAN_principal_values": [24.3, 39.6, 39.6], "r²SCAN": {"moments_and_shares": "within VASP's atomic spheres", "nearest_atoms_of_the_replaced_atom_Å": {"O": [2.03, 2.03, 2.03, 2.23, 2.23, 2.23]}, "by_charge": {"+3": {"nearest_atoms_Å": {"O": [2.02, 2.02, 2.02, 2.12, 2.12, 2.12]}, "guest_off_its_site_Å": 0.01, "largest_move_of_a_host_atom_Å": 0.18, "the_cell's_moment_μB": 0, "highest_filled_orbital": {"eV": -0.08, "percent_on_the_guest": 0}, "lowest_empty_orbital": {"eV": 3.67, "percent_on_the_guest": 0}}, "+1": {"nearest_atoms_Å": {"O": [2.24, 2.25, 2.25, 2.4, 2.4, 2.41]}, "guest_off_its_site_Å": 0.32, "largest_move_of_a_host_atom_Å": 0.32, "the_cell's_moment_μB": 0, "highest_filled_orbital": {"eV": 2.72, "percent_on_the_guest": 38}, "lowest_empty_orbital": {"eV": 3.85, "percent_on_the_guest": 0}}}}, "HSE06": {"moments_and_shares": "Hirshfeld's and Voronoi's, in our DFT code", "nearest_atoms_of_the_replaced_atom_Å": {"O": [2.06, 2.06, 2.06, 2.24, 2.25, 2.25]}, "by_charge": {"+3": {"is_settled": false, "nearest_atoms_Å": {"O": [2.02, 2.02, 2.02, 2.11, 2.12, 2.12]}, "guest_off_its_site_Å": 0.04, "largest_move_of_a_host_atom_Å": 0.16, "the_cell's_moment_μB": 0, "highest_filled_orbital": {"eV": -0.08, "percent_on_the_guest": 0}, "lowest_empty_orbital": {"eV": 4.95, "percent_on_the_guest": 0}}, "+1": {"is_settled": false, "nearest_atoms_Å": {"O": [2.28, 2.29, 2.29, 2.42, 2.43, 2.43]}, "guest_off_its_site_Å": 0.3, "largest_move_of_a_host_atom_Å": 0.31, "the_cell's_moment_μB": 0, "highest_filled_orbital": {"eV": 2.87, "percent_on_the_guest": 37}, "lowest_empty_orbital": {"eV": 5.15, "percent_on_the_guest": 0}}}}, "DD-RSH-CAM": {"moments_and_shares": "Hirshfeld's and Voronoi's, in our DFT code", "nearest_atoms_of_the_replaced_atom_Å": {"O": [2.08, 2.08, 2.08, 2.25, 2.26, 2.26]}, "by_charge": {"+3": {"is_settled": false, "nearest_atoms_Å": {"O": [2.02, 2.02, 2.02, 2.1, 2.1, 2.1]}, "guest_off_its_site_Å": 0.05, "largest_move_of_a_host_atom_Å": 0.16, "the_cell's_moment_μB": 0, "highest_filled_orbital": {"eV": -0.07, "percent_on_the_guest": 0}, "lowest_empty_orbital": {"eV": 6.01, "percent_on_the_guest": 0}}, "+2": {"is_settled": false, "nearest_atoms_Å": {"O": [2.01, 2.01, 2.02, 2.07, 2.08, 2.1]}, "guest_off_its_site_Å": 0.08, "largest_move_of_a_host_atom_Å": 0.21, "the_cell's_moment_μB": 1, "moment_on_the_guest_μB": 0.0, "highest_filled_orbital": {"eV": 3.85, "percent_on_the_guest": 0}, "lowest_empty_orbital": {"eV": 6.15, "percent_on_the_guest": 1}}, "+1": {"is_settled": false, "nearest_atoms_Å": {"O": [2.29, 2.3, 2.3, 2.41, 2.41, 2.42]}, "guest_off_its_site_Å": 0.27, "largest_move_of_a_host_atom_Å": 0.3, "the_cell's_moment_μB": 0, "highest_filled_orbital": {"eV": 3.16, "percent_on_the_guest": 39}, "lowest_empty_orbital": {"eV": 6.2, "percent_on_the_guest": 0}}}}}, "structure": {"host": {"relaxed_in": "r²SCAN", "relaxed_by": "our DFT code", "cell": {"a": 5.138, "c": 13.884}, "sites": [["Li", "6a", 0, 0, 0], ["Nb", "6a", 0, 0, 0.2181], ["O", "18b", 0.0448, 0.3435, 0.2812]], "starting_structure": "a measured one from the Crystallography Open Database"}, "defect_in_r²SCAN": {"supercell_vectors_Å": [[-5.138, -8.899, 0.0], [-10.275, 0.0, 0.0], [-5.138, -2.966, -9.256]], "the_16_nearest_atoms_from_the_guest_by_charge_Å": {"+3": [["O", 1.86, 0.05, -0.79], ["O", -0.97, 1.58, -0.79], ["O", -0.89, -1.63, -0.79], ["O", 0.91, 1.24, 1.46], ["O", 0.62, -1.4, 1.46], ["O", -1.53, 0.16, 1.47], ["Nb", 0.0, 0.0, 3.1], ["Nb", -0.04, -3.13, 0.68], ["Nb", -2.69, 1.61, 0.67], ["Nb", 2.74, 1.54, 0.67], ["O", 1.57, -2.83, -0.73], ["O", 1.66, 2.78, -0.73], ["O", -3.24, 0.06, -0.74], ["O", 1.0, -1.35, -3.05], ["O", 0.67, 1.55, -3.05], ["O", -1.67, -0.19, -3.06]], "+1": [["O", -1.15, 1.86, -0.46], ["O", 2.2, 0.08, -0.47], ["O", -1.05, -1.94, -0.46], ["O", 0.95, 1.26, 1.81], ["O", -1.57, 0.19, 1.81], ["O", 0.62, -1.45, 1.82], ["O", 0.67, 1.54, -2.67], ["O", 1.0, -1.36, -2.68], ["O", -1.67, -0.2, -2.68], ["O", 1.57, -2.8, -0.4], ["O", 1.64, 2.77, -0.4], ["O", -3.22, 0.04, -0.41], ["Nb", -0.04, -3.09, 1.02], ["Nb", -2.65, 1.59, 1.02], ["Nb", 2.7, 1.51, 1.02], ["Nb", 0.0, 0.0, 3.32]]}}}, "notes": {"on all the methods": ["Charges from +3 to +1 were calculated, in a supercell of 80 atoms whose images lie 10.3 Å apart. There, at one mean-value k-point, away from Γ, VASP relaxed 33 defect structures with PBEsol, and then, with r²SCAN, the best at each charge that the defect held. A relaxation stops, often at its first step in the second functional, once it is predicted to gain under 4 meV more in the first or 8 meV in the second (16 after its first step), and that gain is counted. One that runs out of steps may have up to 50 meV left. The size correction (after Kumagai and Oba) uses a static permittivity of 24 to 40 by axis. Of the structures in PBEsol, 20 began from random distortions, at charges of +3, +2 and +1, and two of these came to no usable end. Where PBEsol left other forms near the best there, the lowest few were relaxed in r²SCAN too. That stage found no clearly lower state that is counted.", "Only the nearest neighbours are listed, so longer bonds may be left out.", "Every value leaves out spin–orbit coupling, which in r²SCAN narrows the host's gap by 0.04 eV (1%).", "The host was relaxed with its symmetry kept. On a coarser k-mesh that both codes took, VASP's gap with the supercell's PAW files differs from our DFT code's in HSE06 by −0.108 eV (−2.2%), and in DD-RSH-CAM by −0.125 eV (−2.1%). The conduction-band bottom is set by our DFT code's gap, so depths below it from VASP's cells would change by as much against VASP's own.", "DD-RSH-CAM's share of exact exchange comes from the electronic permittivity in r²SCAN, and wasn't made self-consistent. Fitted to the screening in the random-phase approximation on r²SCAN's bands, its inverse range is 1.40 Å⁻¹.", "The search can still miss a lower structure. In 91 settled defects of a random sample, twelve further random starting structures at each charge that they held lowered the least energy at some Fermi level by over 0.1 eV in 11, in r²SCAN's first supercell. The median of those falls was 0.4 eV (17% of the gap), and the largest 1.9 eV. Counting unstable charges too, 27 of 424 states fell by over 0.1 eV. This record's values include no such further random structures.", "To scale any error here, 0.1 eV is 2% of this crystal's gap in HSE06. The tests and other runs of ours that the methods' notes cite mostly used earlier builds of the programs."], "on r²SCAN": ["Aligned by the mean electrostatic potential, HSE06's valence-band top lies 0.71 eV below r²SCAN's, and its conduction-band bottom 0.38 eV above r²SCAN's, whose gap is 3.94 eV with the supercell's settings. Unless it is said below, a deep level stays put while those edges move, so its depth changes by that edge's shift.", "With r²SCAN, VASP also relaxed the states that are stable or nearly so in a larger supercell, of 190 atoms whose images lie 13.7 Å apart, and corrected them likewise. That changed their energies by +0.04 eV at +3, +0.13 eV at +2, +0.01 eV at +2 with the electron trapped and −0.02 eV at +1. The results include those changes, while the structures are the first cell's. Any other charge takes the change of the nearest one that was repeated without a trapped carrier. Counting from the valence-band top, the first cell alone gave (+3/+1) at 4.22 eV; (+1/0) not settled.", "The level (+3/+1) takes more than one electron at once, but there the charge +2 lies 0.05 eV higher with its electron self-trapped (and its self-interaction taken out), so near that a negative U isn't shown. It isn't known whether the defect can turn negative.", "At a charge of +3, it has 6 O at 2.02 to 2.12 Å, where Li had 6 O at 2.05 to 2.24 Å. At a charge of +1, it has 6 O at 2.24 to 2.41 Å, where Li had 6 O at 2.05 to 2.24 Å, and lies 0.3 Å off the site.", "The following capture's numbers are only for information, and aren't settled, since one of its two states is never stable. At a charge of +2 the defect can capture a hole from the valence-band top, which frees 4.25 eV. The atoms then move, by 1.2 amu^½ Å in mass-weighted distance, and give 0.76 eV to phonons, so the emission peaks at 3.49 eV. That relaxation includes its change of +0.22 eV from the first supercell to the larger one in r²SCAN. Of the first supercell's 0.54 eV, 0.38 eV is the correction for the cell's size, mostly for the ions' polarisation beyond it. The motion and its forces are only those within the cell. By the forces that set off that motion, the phonons' mean energy is 75 meV, and so the Huang–Rhys factor is 10. That makes the band 0.56 eV wide at half its height in the cold, and 0.59 eV at 300 K. The two states' parabolas cross 4.0 eV up, which is the classical barrier to capture without light. Any error in HSE06's gap passes into these energies. This capture is at the level (+3/+2), 4.25 eV above the valence-band top and 0.78 eV below the conduction-band bottom. That isn't among the levels above, since the state at a charge of +2 misses being stable by 0.05 eV where it comes nearest. In that state the electron traps itself. 32% of its orbital is on one Nb, with 49% in all on four more Nb, up to 5.4 Å away. The first Nb's 6 bonds to O, of 1.94 to 2.08 Å, change by between −0.01 and +0.05 Å.", "These further numbers aren't settled. With a calculated band mass of 1.1 free-electron masses, a hydrogen-like model would bind the electron at a charge of 0 by roughly 0.013 eV.", "No charge more negative than +1 was calculated. The defect may rearrange again to take more carriers, so which of those are stable isn't known.", "These numbers aren't settled, and are only for information. With the Fermi level at the valence-band top, the formation energy came out at 3.58 eV or less at a charge of 0. A bound isn't a run's energy, but that of the next charge with a weakly bound carrier added.", "With the Fermi level at the valence-band top, the formation energy is −5.57 eV at a charge of +2. By these runs that charge is never stable.", "O₂ is taken as no richer than at 1000 K and 1 bar, and all else is at 0 K. With the Fermi level less than 3.27 eV above the valence-band top its energy is below zero, so it would form until it had pushed the Fermi level back.", "In such a compound of Nb, HSE06's gap may be too wide as well as too narrow, and the levels' depths err with it. The edges' error also passes into the formation energies of charged states, and of those with a shallow or localised carrier.", "The chemical potentials rest on energies at 0 K in r²SCAN, by our DFT code, of the elements, the host and any competing phases, each relaxed within its symmetry and searched for lower magnetic states in small cells. Those phases were picked from lists of known and predicted crystals by earlier calculations and learned potentials' estimates, so one may have been missed. Unmeasured cells that seem to be only the host with a little of the guest weren't counted."], "on HSE06": ["Our DFT code then relaxed the perfect cell and four of the defect's structures in HSE06, on the same lattice. The perfect cell's atoms moved by up to 0.06 Å, which gained 0.96 eV, and the defect's structures were given the same moves beforehand. The valence-band top and the gap of 5.13 eV are HSE06's by our DFT code for the crystal's own cell, whose atoms were relaxed likewise, but on a k-mesh and with its symmetry kept. That widened the gap by 0.10 eV.", "The study in r²SCAN has these doubts. No charge more negative than +1 was calculated. The defect may rearrange again to take more carriers, so which of those are stable isn't known. The hybrid started only from its structures, so a level beside a charge of 0 isn't settled here either.", "At each structure's end our DFT code searched for a lower electronic state, with the net spin free. The atoms were held in that search, so it can miss a state that is lower only once they have moved. For the states that count it found none more than 0.03 eV lower.", "With r²SCAN, VASP also relaxed the states that are stable or nearly so in a larger supercell, of 190 atoms whose images lie 13.7 Å apart, and corrected them likewise. That changed their energies by +0.04 eV at +3, +0.01 eV at +2 and −0.02 eV at +1. HSE06 wasn't run in that cell, and its energies at those charges are given the same changes. Any other charge takes the change of the nearest one that was repeated without a trapped carrier. Where its own electron is spread and not trapped, that state takes the change of the one without it.", "As the Fermi level rises through the gap, the defect's charge seems to go from +3 to +1, then 0. (+3/+1) lies 4.18 eV above the valence-band top and 0.95 eV below the conduction-band bottom. It takes more than one electron at once (negative U), and there the charge +2 lies 0.11 eV higher. (+1/0) isn't settled: at a charge of 0, its electron might trap itself in so polar a crystal, and no distortion that would trap it was calculated. It isn't known whether the defect can turn negative.", "Counting from the valence-band top, the study from r²SCAN's energies, in HSE06's gap of 5.03 eV on r²SCAN's structure, has (+3/+1) at 4.19 eV; (+1/0) not settled. Not all of that study's levels are settled.", "At a charge of +3, it has 6 O at 2.02 to 2.12 Å, where Li had 6 O at 2.09 to 2.26 Å. At a charge of +1, it has 6 O at 2.28 to 2.43 Å, where Li had 6 O at 2.09 to 2.26 Å, and lies 0.3 Å off the site.", "The defect's own relaxation in HSE06 gained 0.09 eV at +3, 0.17 eV at +2 and 0.05 eV at +1.", "The following capture's numbers are only for information, and aren't settled, since one of its two states isn't counted as stable. At a charge of +1 the defect can capture a hole from the valence-band top, which frees 4.07 eV. The atoms then move, by 5.6 amu^½ Å in mass-weighted distance, and give 1.62 eV to phonons, so the emission peaks at 2.45 eV. Of that relaxation, 0.36 eV is the correction for the cell's size, mostly for the ions' polarisation beyond it. The motion and its forces are only those within the cell. By the forces that set off that motion, the phonons' mean energy is 48 meV, and so the Huang–Rhys factor is 34. That makes the band 0.65 eV wide at half its height in the cold, and 0.77 eV at 300 K. The two states' parabolas cross 0.93 eV up, which is the classical barrier to capture without light. Any error in HSE06's gap passes into these energies. This capture is at the level (+2/+1), 4.07 eV above the valence-band top and 1.06 eV below the conduction-band bottom. That isn't among the levels above, since the state at a charge of +2 misses being stable by 0.11 eV where it comes nearest. In that state, with one unpaired electron and 61% of the atoms' spin on one Nb, it has 6 O at 2.01 to 2.12 Å, where Li had 6 O at 2.09 to 2.26 Å.", "In such a compound of Nb, HSE06's gap may be too wide as well as too narrow, and the levels' depths err with it."], "on DD-RSH-CAM": ["Our DFT code then relaxed the perfect cell and four of the defect's structures in DD-RSH-CAM, on the same lattice. The perfect cell's atoms moved by up to 0.08 Å, which gained 1.75 eV, and the defect's structures were given the same moves beforehand. The valence-band top and the gap of 6.19 eV are DD-RSH-CAM's by our DFT code for the crystal's own cell, whose atoms were relaxed likewise, but on a k-mesh and with its symmetry kept. That widened the gap by 0.16 eV. DD-RSH-CAM's share of exact exchange falls from 100% at short range to 20% at long range, which is the inverse of the crystal's electronic permittivity, and is half way between at 0.3 Å. Where a band edge is made of d levels whose shell isn't full, DD-RSH-CAM's gap can be far too wide: by 1 to 3 eV in the monoxides from MnO to NiO (Liu et al., 2020, J. Phys.: Condens. Matter 32, 015502). In our tests it is 0.7 eV too wide in TiO₂, whose shell is empty, and in LiCoO₂, whose cobalt has no moment, it is 6.5 eV where HSE06 gives 4.2.", "The study in r²SCAN has these doubts. No charge more negative than +1 was calculated. The defect may rearrange again to take more carriers, so which of those are stable isn't known. The hybrid started only from its structures, so a level beside a charge of 0 isn't settled here either.", "At each structure's end our DFT code searched for a lower electronic state, with the net spin free. The atoms were held in that search, so it can miss a state that is lower only once they have moved. For the states that count it found none more than 0.03 eV lower.", "With r²SCAN, VASP also relaxed the states that are stable or nearly so in a larger supercell, of 190 atoms whose images lie 13.7 Å apart, and corrected them likewise. That changed their energies by +0.04 eV at +3, +0.01 eV at +2 and −0.02 eV at +1. DD-RSH-CAM wasn't run in that cell, and its energies at those charges are given the same changes. Any other charge takes the change of the nearest one that was repeated without a trapped carrier. Where its own electron is spread and not trapped, that state takes the change of the one without it.", "As the Fermi level rises through the gap, the defect's charge seems to go from +3 to +2, then +1, then 0. (+3/+2) lies 4.92 eV above the valence-band top and 1.27 eV below the conduction-band bottom. (+2/+1) lies 5.05 eV above the valence-band top and 1.14 eV below the conduction-band bottom. (+1/0) isn't settled: at a charge of 0, its electron might trap itself in so polar a crystal, and no distortion that would trap it was calculated. It isn't known whether the defect can turn negative.", "Counting from the valence-band top, the study from r²SCAN's energies, in HSE06's gap of 5.0 eV, has (+3/+1) at 4.19 eV; (+1/0) not settled. That puts (+3/+1) 0.84 eV below HSE06's conduction-band bottom. Not all of that study's levels are settled.", "At a charge of +3, it has 6 O at 2.02 to 2.10 Å, where Li had 6 O at 2.10 to 2.27 Å. At a charge of +2, with one unpaired electron and 69% of the atoms' spin on one Nb, it has 6 O at 2.01 to 2.10 Å, where Li had 6 O at 2.10 to 2.27 Å. At a charge of +1, it has 6 O at 2.29 to 2.42 Å, where Li had 6 O at 2.10 to 2.27 Å, and lies 0.3 Å off the site.", "The defect's own relaxation in DD-RSH-CAM gained 0.21 eV at +3, 0.41 eV at +2 and 0.09 eV at +1.", "At a charge of +2 the defect can capture a hole from the valence-band top, which frees 4.92 eV. The atoms then move, by 1.4 amu^½ Å in mass-weighted distance, and give 0.79 eV to phonons, so the emission peaks at 4.13 eV. Of that relaxation, 0.18 eV is the correction for the cell's size, mostly for the ions' polarisation beyond it. The motion and its forces are only those within the cell. By the forces that set off that motion, the phonons' mean energy is 97 meV, and so the Huang–Rhys factor is 8.1. That makes the band 0.65 eV wide at half its height in the cold, and 0.66 eV at 300 K. The two states' parabolas cross 5.4 eV up, which is the classical barrier to capture without light. Any error in DD-RSH-CAM's gap passes into these energies. Stiff modes rule the phonons' mean energy, so the Huang–Rhys factor is a lower bound. This hybrid's light, as it's calculated here, wasn't checked against measurement.", "The charge +2 is stable by only 0.06 eV, which is within this method's error, so it may not be stable at all."]}, "run_times": ["HSE06 single point, with a search for lower states, in our DFT code, 2 runs (80 atoms): 275 to 359 s each on 8 vCPUs (AMD EPYC).", "HSE06 relaxation, with a search for lower states, in our DFT code, 5 runs (80 atoms): 281 to 2,472 s each on 8 vCPUs (AMD EPYC, Intel Xeon).", "HSE06 band edges of the host in our DFT code (10 atoms): 14 s on 16 vCPUs (AMD EPYC).", "HSE06 relaxation of the host's own cell in our DFT code (10 atoms): 31 s on 8 vCPUs (AMD EPYC).", "HSE06 band edges of the host in our DFT code (10 atoms): 104 s on 8 vCPUs (Intel Xeon).", "DD-RSH-CAM single point, with a search for lower states, in our DFT code, 2 runs (80 atoms): 205 to 384 s each on 8 vCPUs (AMD EPYC).", "DD-RSH-CAM relaxation, with a search for lower states, in our DFT code, 5 runs (80 atoms): 386 to 6,871 s each on 8 vCPUs (AMD EPYC, Intel Xeon).", "DD-RSH-CAM band edges of the host in our DFT code (10 atoms): 30 s on 16 vCPUs (AMD EPYC).", "DD-RSH-CAM relaxation of the host's own cell in our DFT code (10 atoms): 57 s on 8 vCPUs (AMD EPYC).", "DD-RSH-CAM band edges of the host in our DFT code (10 atoms): 84 s on 8 vCPUs (Intel Xeon).", "HSE06 single point of a reference in our DFT code, 2 runs (1 to 2 atoms): 10 to 22 s each on 8 vCPUs (AMD EPYC).", "r²SCAN single point, with a search for lower states, in our DFT code, 3 runs (80 atoms): 29 to 120 s each on 8 vCPUs (AMD EPYC, Intel Xeon).", "r²SCAN single point of a reference in our DFT code, 2 runs (1 to 2 atoms): 3 s each on 8 vCPUs (AMD EPYC)."]}